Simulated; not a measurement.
{"series": "Scattering at Al(100), with roughness on the atoms' scale", "what_changes": "the roughness", "about": "These values are gathered from the members' own records, and the series may have further members that aren't given here. A pair of members is compared in the methods that have both. The methods disagree on it if two put it in opposite orders, each by more than any stated margin, and it's otherwise too close to tell if one is within that margin. Signs are counted likewise. A percentage is null where the mean size is within the margin. Agreement between methods doesn't show that they're right.", "quantities": [{"quantity": "drift_lost", "methods_and_checks": ["Plane-wave PAW DFT in the DFT code gave the probabilities with which the face reflects each Bloch state at the Fermi level of a half-infinite crystal into each other one. Boltzmann's equation then gave what that costs a current along the face, with the crystal's own band velocities and one mean free path for all states. Nothing is fitted. Structures were relaxed in r²SCAN (with rVV10 under a sheet), in cells about 1 nm wide, but for steps and ordered layers. A learned potential first relaxed any defects and roughness, and annealed or melted any cover that was laid at random, which may have ordered. All methods share those structures. Faces and their endings were chosen by their geometry, and not by their energies. drift_lost is 0 for a face that keeps every electron's velocity along it, and 1 for a diffuse one, and it passes 1 where electrons are turned back. One minus it is the specularity that gives a thick film the same resistivity under Fuchs' boundary condition on this crystal's own Fermi surface. That isn't the one that the free-electron formula would fit, nor the share that keeps its wavevector. The added resistivity times the thickness is for one such face on a film that is much thicker than the mean free path, and doesn't depend on that path. Both are means over the current's directions in the face, unless one is named. A point defect's cross-section is the rise in drift_lost over the flat bare face's, times the area for each defect. The atoms are frozen. Left out are roughness on scales beyond the cell, any conduction by surface states or by a covering layer itself, collisions while an electron lingers at the face, and a thin film's own quantised bands. This method missed its lab check. The main method differed from 14 measured rises in resistivity of thin single-crystal films, of 6 elemental metals, by a factor of 1.8 on average (all too low), with a guessed roughness or cover and the other face diffuse. In the one magnet it was over fourfold too low. It differed from 12 measured effects of covering or roughening a face by a factor of 2.0 on average, and on differences between one metal's covers did hardly better than predicting none. Nearly all of those measurements are from one laboratory. No compound has a firm check. Earlier calculations of scattering at faces missed too. For adsorbates in eight small cells, a cutoff of 570 eV, a thicker slab and a denser self-consistent mesh each moved drift_lost by at most 1.5%, four times the summed k-points by at most 3% (but one bare face's by 7%), and a deeper and finer relaxation by at most 6%. Cells 1.5 times as wide moved it by at most 3% for four rough faces and by +13% for an oxidised one, and raised four lone adsorbates' cross-sections by 0 to 23%. A smearing of 0.2 eV can itself change a face's reflections. Quantum wave packets, in tight-binding models fitted to DFT, were run on wide unrelaxed films 4 to 10 nm thick, with a lifetime of 15 fs. Their rise over the bulk's resistivity was the following multiple of this model's for the same finite film: 1.07 to 1.4 for rough Cu(111) and Cu(100), 1.4 to 1.6 for rough Rh(111), 1.6 to 2.4 for rough Mo(100), 0.8 to 0.9 for flat Cu(111), 1.2 to 1.3 for flat Rh(111), and 1.6 to 1.9 for flat Mo(100). On flat Cu(100) they gave a rise of 2 to 4%, where this model gives under 0.5%."], "members": [{"member": "flat and bare", "r²SCAN": 0.075, "PBEsol": 0.071, "LAK": 0.069}, {"member": "half of a further layer, on random sites", "note": "A whole layer of the conductor is 2.0 Å thick.", "r²SCAN": 0.657, "PBEsol": 0.62, "LAK": 0.68}, {"member": "half of a further layer, as a strip between two straight steps", "note": "A whole layer of the conductor is 2.0 Å thick. Its steps are about 14.1 Å apart.", "r²SCAN": 0.356, "PBEsol": 0.345, "LAK": 0.357}], "agreement": {"margin": 0.02, "all methods": {"on_each_member's_sign": {"agree": 3, "disagree": 0}, "on_each_pair's_order": {"agree": 3, "disagree": 0}}, "PBEsol against r²SCAN": {"on_each_member's_sign": {"agree": 3, "disagree": 0}, "on_each_pair's_order": {"agree": 3, "disagree": 0}, "mean_difference": -0.0173, "mean_absolute_difference_as_percent_of_the_mean_size": 4.8, "mean_absolute_difference_in_changes_between_members_as_percent_of_their_mean_size": 5.7}, "LAK against r²SCAN": {"on_each_member's_sign": {"agree": 3, "disagree": 0}, "on_each_pair's_order": {"agree": 3, "disagree": 0}, "mean_difference": 0.006, "mean_absolute_difference_as_percent_of_the_mean_size": 2.8, "mean_absolute_difference_in_changes_between_members_as_percent_of_their_mean_size": 5.0}}}]}